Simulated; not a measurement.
{"formula": "BaMo0.75Sn0.25O3", "space_group": "P4/mmm", "property": "random alloy", "of": {"alloy": "BaMo1-xSnxO3", "x": 0.25}, "method": {"name": "r²SCAN+U (U = 2.7 eV on Mo) on a special quasirandom cell of 80 atoms, at 0 K and without the entropy of mixing; the gap is HSE06's without spin–orbit coupling, from that cell's highest filled level to its lowest empty one", "program": "The DFT code, and icet 4.0 for the arrangement", "known_error": "In our one test on a magnet of a 4d or 5d metal HSE06's gap was about 2 eV wider than the measured one, and in 44 magnetic insulators of 3d metals it missed by 0.7 eV on average."}, "notes": ["The gap is that of one small arrangement, whose outermost levels may lie on a few atoms, so it can differ in a larger cell.", "In our tests two codes' mixing energies differed by up to 1.3 meV per atom, which here would be 0.03 eV in the interaction parameter.", "HSE06 can hold up the moments of an open d shell, and open a false gap in a compound that is really a metal, or make a real gap far too wide.", "r²SCAN+U can choose the wrong magnetic order for an end member, or give one to a crystal that really has none.", "The cell holds only 4 Sn atoms, so it is a rough stand-in for a random alloy.", "The distances are means over each shared site's 6 nearest atoms.", "The formation energy is relative to bcc Ba, Mo's fitted energy, grey Sn and O₂'s fitted energy."], "structure": {"cell": {"a": 4.125, "c": 4.044}, "sites": [["Ba", "1a", 0, 0, 0], [{"Mo": 0.75, "Sn": 0.25}, "1d", 0.5, 0.5, 0.5], ["O", "1c", 0.5, 0.5, 0], ["O", "2e", 0, 0.5, 0.5]], "relaxed_in": "r²SCAN+U", "starting_structure": "one between the relaxed BaMoO3 and BaSnO3, both begun in the structure of BaMoO3, which is a calculated one from the Materials Project"}, "values": {"band_gap_eV": 1.16, "mixing_energy_meV_per_atom": -4.1, "interaction_parameter_eV_per_shared_site": -0.109, "formation_energy_eV_per_atom": -2.608, "net_spin_moment_μB_per_atom": 0.0, "mean_sizes_of_spin_moments_in_atomic_spheres_μB": {"Mo": 1.06}, "density_g_per_cm3": 6.92, "volume_Å3_per_atom": 13.76, "volume_above_vegards_law_percent": 0.5, "mean_nearest_neighbour_distances_Å": {"Mo–O": 2.05, "Sn–O": 2.06}}, "ground_state": {"method": "r²SCAN+U", "program": "dft", "energy_above_hull_meV_per_atom": 11}, "notes_on_the_results": {"notes": ["By a learned potential, BaMoO3 would distort in this structure and gain 3 meV per atom. Its energy and volume leave that out, while the alloy's cell was free to distort, so the mixing energy may be too low, and the departure from Vegard's law may be the distortion's.", "Among measured and predicted phases the hull is of BaMoO3 (P4/mmm) and BaSnO3 (Pm-3m), and lies 15 meV per atom below the end members in this structure, from which the mixing energy is taken.", "The cell's spins were started in the antiferromagnetic order that was found for BaMoO3, with its ions' orbitals filled as in the end members. No other start was tried, so a lower state may exist, and a real alloy's spins may be disordered. The mixing energy is taken from each end member's own lowest state, which for BaSnO3 has no moments.", "The structure is the supercell's average, in BaMoO3's symmetry, and the atoms lie up to 0.06 Å from its sites. A learned potential took the relaxation's first steps, and DFT finished it."]}, "run_times": {"this_property": ["r²SCAN+U single point, 35 runs: from 4 s (5 atoms, 128 k-points, spin-polarised) to 21 s (10 atoms, 648 k-points, spin-polarised) on 4 vCPUs (AMD EPYC), summing to 4.9 min.", "r²SCAN+U single point, 2 runs (20 atoms, 128 k-points, spin-polarised, light settings): 9 to 18 s each on 16 vCPUs (AMD EPYC).", "r²SCAN+U search for the lowest filling of the orbitals, 4 runs (spin-polarised, light settings): from 3 s to 82 s (both of those: 10 atoms, 16 k-points) on 4 vCPUs (AMD EPYC), summing to 2.4 min.", "r²SCAN+U relaxation, 2 runs (5 atoms, spin-polarised): 11 s (9×9×9 k-mesh, 5 steps) and 18 s (588 k-points, 7 steps) on 4 vCPUs (AMD EPYC).", "r²SCAN+U relaxation, 5 runs (10 atoms, spin-polarised): from 11 s (300 k-points, 9 steps) to 19 s (648 k-points, 4 steps) on 16 vCPUs (AMD EPYC), summing to 74 s.", "r²SCAN+U single point, 5 runs (10 atoms, spin-polarised, light settings): from 6 s (6×6×6 k-mesh) to 33 s (128 k-points) on 4 vCPUs (AMD EPYC), summing to 79 s.", "r²SCAN+U relaxation (10 atoms, 300 k-points, spin-polarised, 7 steps): 52 s on 16 vCPUs (AMD EPYC).", "r²SCAN+U single point with band energies (10 atoms, 648 k-points, bands at 165 k-points, spin-polarised): 13 s on 16 vCPUs (AMD EPYC).", "The learned potential PET-MAD, first guess at the structure, which DFT may not use (10 atoms): 11 s on 4 vCPUs (AMD EPYC).", "r²SCAN single point, 3 runs: from 4 s (5 atoms, 9×9×9 k-mesh) to 7 s (10 atoms, 300 k-points) on 4 vCPUs (AMD EPYC), summing to 18 s.", "r²SCAN relaxation (10 atoms, 72 k-points, 4 steps): 11 s on 4 vCPUs (Intel Xeon).", "r²SCAN single point with band energies, 2 runs (5 atoms, 9×9×9 k-mesh): 6 s (bands at 49 k-points) and 7 s (bands at 4 k-points) on 4 vCPUs.", "The learned potential PET-OMat, relaxations of the shaken end members, with the choice of their supercell (80 atoms): 34 s on 4 vCPUs (AMD EPYC).", "icet and the learned potential PET-OMat, search for a special quasirandom structure, and its relaxation to start DFT from (80 atoms): 31 s on 4 vCPUs (AMD EPYC).", "r²SCAN+U relaxation (80 atoms, 48 k-points, spin-polarised, 7 steps): 11 min on 16 vCPUs (AMD EPYC).", "r²SCAN+U single point (80 atoms, 108 k-points, spin-polarised): 9.5 min on 16 vCPUs (AMD EPYC).", "r²SCAN+U single point with band energies, 2 runs (80 atoms, 108 k-points, spin-polarised): 9.7 min (bands at 30 k-points) and 18 min (bands at 120 k-points) on 16 vCPUs.", "HSE06 single point with band energies, 2 runs (80 atoms, 4 k-points, bands at 1 k-point, spin-polarised): 2.2 to 5.7 min each on 32 vCPUs (Intel Xeon).", "PBEsol+U single point, 2 runs (80 atoms, 4 k-points, spin-polarised): 17 to 58 s each on 16 vCPUs (AMD EPYC).", "PBEsol+U search for the lowest filling of the orbitals (80 atoms, 4 k-points, spin-polarised, light settings): 9.2 min on 16 vCPUs (AMD EPYC).", "Together these used 21 vCPU-hours.", "Its runs, timed or not, include those on its pure end members."]}}